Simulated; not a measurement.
{"material": "A free film of cubic (fluorite, Fm-3m) CeO2 with (100) faces, 8 layers of cations thick, at its crystal's own lattice, bare", "series": ["A free film of cubic (fluorite, Fm-3m) CeO2 with (100) faces, at its crystal's own lattice, bare. What changes is the thickness."], "method": "Plane-wave PAW DFT in VASP 6.6.1, with static nuclei and a 600 eV cutoff, on a neutral periodic film of Ce16O32 with 14 Å of vacuum and a dipole correction. It was cut from the crystal's r²SCAN+rVV10 structure (indexed on a cell of 5.427, 5.427 and 5.427 Å at 90.0°, 90.0° and 90.0°), with a face of 5.427 × 5.427 Å at 90.0°. Energies are on a 2×2 k-mesh that is shifted off Γ. Levels are on a 2×2 one with Γ, which can miss a band's edge, and so are HSE06's energies, as differences from r²SCAN+rVV10's. One-shot HSE06 is HSE06's energy and levels on r²SCAN+rVV10's orbitals, without self-consistency. There is no vibrational energy, substrate or electrode. The learned potential PET-MAD, with an electrostatic term of ours, relaxed 156 arrangements of a face on 1 cut between the layers of cations, with the inside held, and then 33 whole films. It also relaxed 5 starts made from the forms that like films take at another thickness or strain, in a smaller cell or in a like compound. With steps from PET-MAD, r²SCAN+rVV10 relaxed 3 structures, and this is the lowest that keeps the phase. The others ended +0.01 and +0.11 eV from it. No larger cell was searched, and no other phase unless this film or a like one fell into it. Every atom was free, with no symmetry. The other functionals' values are single points on that structure and on its crystal's. By our own marks, a film keeps its phase if at most a twentieth of its middle layers' bonds break, as few are new, and as vectors they lie within 0.35 Å of the crystal's on average. A bond that moves by over 1.2 Å counts as broken.", "known_errors": ["r²SCAN+rVV10's bare surface energies, as means over Wulff shapes, against 17 measured on oxides, nearly all by calorimetry on powders: 28% off on average (our mark is 25%), and 7 are too large in size; the changes between them are 79% off (mark 50%), and 37 of 49 go the right way. This missed our marks. The measurements disagree too: monoclinic ZrO2 has 3.45 J/m² by its heat of solution (Radha et al., 2009), and 1.93 by that of adsorbing water (Drazin and Castro, 2015).", "r²SCAN+rVV10's shifts of the outer atoms, against 18 from diffraction on TiO2, Al2O3, MgO and ZnO: 64% off on average (our mark is 40%), and 12 are too large in size; 16 of 18 have the right sign. This missed our marks.", "The crystals' ionisation energies in HSE06, one-shot or self-consistent, against 9 from photoemission on oxides and GaN: 7% off on average (our mark is 10%), and 3 are too large in size; the changes between them are 71% off (mark 50%), and 24 of 27 go the right way. This missed our marks.", "A search with twice the effort, from another seed, found a lower form, by over 0.02 J/m², in 0 of 40 bare films that keep their phase. The largest gain was 0.00 J/m², or 0% of their mean surface energy.", "The records give the forms so found, but a film with no such start may have missed as much.", "In PBEsol, Quantum ESPRESSO's energies for each area differ from VASP's by 1.1% on average, in 82 of our bare films.", "On average over the 20 of our bare CeO2 films that had both, one-shot HSE06 differs from self-consistent HSE06 by 1.1% in the energy for each area, -0.05 eV (-0.7%) in the ionisation energy and +1.02 eV (+32.1%) in the gap."], "thickness_at_the_crystal's_density_nm": 2.17, "r²SCAN+rVV10_phase": "Of the 80 bonds that its middle has as cut, it has broken 0, and it has made 0 new. As vectors they lie 0.07 Å from the crystal's. The coordination there is 7.9. So it keeps its phase.", "energies": {"about": "The film's energy over that of its crystal, for the area of its two faces, so it's their mean.", "surface_energy_J_per_m2": {"r²SCAN+rVV10": 1.927, "r²SCAN": 1.681, "PBEsol": 1.643, "LDA": 1.917, "one-shot HSE06": 1.523, "HSE06": 1.546, "spread_as_percent_of_the_main_value": 21}, "the_compound's_usual_phase": "cubic (fluorite, Fm-3m)", "the_film's_energy_over_that_phase's_crystal_meV_per_cation": {"r²SCAN+rVV10": 442.8, "r²SCAN": 386.3, "PBEsol": 377.6, "LDA": 440.4, "one-shot HSE06": 349.9, "HSE06": 355.2}}, "r²SCAN+rVV10_stress": {"about": "The film's stress beyond its crystal's, as the mean of its two faces. It's positive where a face would shrink, and x is along the cell's first axis.", "surface_stress_N_per_m": {"xx": 1.53, "yy": 1.53, "xy": 4.09}}, "levels_eV": {"the_top's_vacuum_over_the_bottom's": {"r²SCAN+rVV10": 0.0, "r²SCAN": -0.01, "PBEsol": 0.0, "LDA": 0.0, "HSE06": -0.01}, "about_the_edges": "Against the vacuum beside each face. The film's own edges are its last filled and first empty levels, wherever in the film they lie. The crystal's edges are those of the bulk, placed by the mean potential at the middle layers' cations, so they leave out surface states and confinement.", "the_film's_own_edges": {"r²SCAN+rVV10": {"top": {"ionisation_energy": 7.21, "electron_affinity": 5.35}, "bottom": {"ionisation_energy": 7.21, "electron_affinity": 5.36}, "gap": 1.86}, "one-shot HSE06": {"top": {"ionisation_energy": 7.78, "electron_affinity": 3.64}, "bottom": {"ionisation_energy": 7.79, "electron_affinity": 3.65}, "gap": 4.14}, "HSE06": {"top": {"ionisation_energy": 7.88, "electron_affinity": 4.76}, "bottom": {"ionisation_energy": 7.89, "electron_affinity": 4.77}, "gap": 3.12}}, "the_crystal's_edges": {"r²SCAN+rVV10": {"top": {"ionisation_energy": 7.56, "electron_affinity": 5.37}, "bottom": {"ionisation_energy": 7.57, "electron_affinity": 5.38}, "gap": 2.19}, "one-shot HSE06": {"top": {"ionisation_energy": 8.12, "electron_affinity": 3.67}, "bottom": {"ionisation_energy": 8.13, "electron_affinity": 3.67}, "gap": 4.46}, "HSE06": {"top": {"ionisation_energy": 8.3, "electron_affinity": 4.79}, "bottom": {"ionisation_energy": 8.3, "electron_affinity": 4.8}, "gap": 3.51}}}, "r²SCAN+rVV10_structure": {"about": "Coordinations are Hoppe's effective ones, with their weighted bond lengths. An anion's charge is Bader's, with its hydrogens'. A face's anions are those down to 1.2 Å under its outer layer of cations.", "space_group_within_0.05_A": "Pmmn", "its_cut_leaves_two_like_faces": true, "the_crystal": {"coordination": 8.0, "bond_A": 2.35, "bader_charge_e": 2.38, "anions": ["8 O on 4 cations at 2.35 Å, -1.19 e"]}, "layers_of_cations_from_the_top": {"coordination": [5.4, 7.5, 7.9, 8.0, 8.0, 7.9, 7.5, 5.4], "bond_A": [2.247, 2.338, 2.347, 2.349, 2.349, 2.347, 2.338, 2.247], "bader_charge_e": [2.32, 2.38, 2.38, 2.38, 2.38, 2.38, 2.38, 2.32]}, "spacings_between_them_A": [2.747, 2.722, 2.716, 2.715, 2.716, 2.722, 2.747], "their_changes_from_the_crystal's_percent": [1.2, 0.3, 0.1, 0.0, 0.1, 0.3, 1.2], "each_face's_anions_and_any_foreign_ones_inside": {"top": ["2 O on 2 cations at 2.17 Å, -1.12 e", "2 O on 4 cations at 2.37 Å, -1.22 e"], "bottom": ["2 O on 2 cations at 2.17 Å, -1.12 e", "2 O on 4 cations at 2.37 Å, -1.22 e"]}, "cell_A": [[5.427, 0.0, 0.0], [0.0, 5.427, 0.0], [0.0, 0.0, 35.1]], "fractional_positions": {"O": "0.7516 0.2508 0.8009; 0.2516 0.7508 0.8009; 0.2518 0.2512 0.7393; 0.7517 0.7512 0.7393; 0.7517 0.2512 0.7269; 0.2517 0.7512 0.7269; 0.7513 0.7508 0.6577; 0.2513 0.2508 0.6577; 0.7513 0.2508 0.6521; 0.2513 0.7508 0.6521; 0.2512 0.2506 0.5788; 0.7512 0.7506 0.5788; 0.2512 0.7505 0.5759; 0.7512 0.2505 0.5759; 0.7513 0.7506 0.5011; 0.2513 0.2506 0.5011; 0.7513 0.2506 0.4989; 0.2513 0.7506 0.4989; 0.2514 0.2505 0.4241; 0.7514 0.7505 0.4241; 0.2515 0.7505 0.4212; 0.7515 0.2505 0.4212; 0.7516 0.7506 0.3480; 0.2516 0.2506 0.3480; 0.7516 0.2506 0.3423; 0.2516 0.7506 0.3423; 0.7518 0.7508 0.2731; 0.2518 0.2508 0.2731; 0.2517 0.7507 0.2607; 0.7517 0.2507 0.2607; 0.7513 0.7502 0.1991; 0.2513 0.2502 0.1991", "Ce": "0.5019 0.0013 0.7719; 0.0019 0.5013 0.7719; 0.0014 0.0009 0.6936; 0.5014 0.5010 0.6936; 0.0013 0.5007 0.6160; 0.5013 0.0007 0.6160; 0.0013 0.0006 0.5387; 0.5013 0.5006 0.5387; 0.0014 0.5005 0.4613; 0.5014 0.0005 0.4613; 0.0016 0.0005 0.3840; 0.5016 0.5005 0.3840; 0.5017 0.0006 0.3064; 0.0017 0.5006 0.3064; 0.0016 0.0005 0.2281; 0.5016 0.5005 0.2281"}}, "run_times": ["a crystal's r²SCAN+rVV10 relaxation in VASP, with steps from PET-MAD (12 atoms): 352 s on 16 vCPUs (AMD EPYC).", "a search of the faces with the learned potential PET-MAD, 2 runs (48 atoms): 243 to 664 s each on 16 vCPUs (AMD EPYC, Intel Xeon).", "a film's r²SCAN+rVV10 relaxation in VASP, with steps from PET-MAD, 6 runs (48 atoms): 1,522 to 2,436 s each on 16 vCPUs (AMD EPYC).", "relaxations with the learned potential PET-MAD, 2 runs (48 atoms): 49 to 55 s each on 8 vCPUs (AMD EPYC, Intel Xeon).", "a film's single points in VASP, in r²SCAN+rVV10, r²SCAN, PBEsol and the LDA, with Bader's charges by critic2 (48 atoms): 1,827 s on 16 vCPUs (AMD EPYC).", "a film's one-shot HSE06 single point in VASP, after one in r²SCAN+rVV10 (48 atoms): 861 s on 16 vCPUs (AMD EPYC).", "a film's HSE06 single point in VASP, after one in r²SCAN+rVV10 (48 atoms): 5,675 s on 32 vCPUs (AMD EPYC).", "a crystal's single points in VASP, in r²SCAN+rVV10, r²SCAN, PBEsol and the LDA, with Bader's charges by critic2 (12 atoms): 243 s on 8 vCPUs (AMD EPYC).", "a crystal's one-shot HSE06 single point in VASP, after one in r²SCAN+rVV10, 2 runs (12 atoms): 156 to 158 s each on 8 vCPUs (AMD EPYC).", "a crystal's HSE06 single point in VASP, after one in r²SCAN+rVV10 (12 atoms): 1,001 s on 16 vCPUs (AMD EPYC).", "a crystal's single points in VASP, in r²SCAN+rVV10, r²SCAN, PBEsol and the LDA, with Bader's charges by critic2 (12 atoms): 230 s on 16 vCPUs (AMD EPYC).", "a crystal's HSE06 single point in VASP, after one in r²SCAN+rVV10 (12 atoms): 1,043 s on 32 vCPUs (AMD EPYC)."]}